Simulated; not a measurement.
{"formula": "Y2Pd3Sn5", "space_group": "Cmc2_1", "property": "orbital make-up of the electronic states", "method": {"name": "r²SCAN, with Löwdin's projections of the states", "program": "our DFT code", "known_error": "In our tests on 61 crystals, our DFT code and VASP agreed within 0.05 eV on a centre and 1 point on a share nine times in ten, but another choice of orbitals often changes a share by 10 to 60% of itself, and typically moves a centre by 0.1 eV, or by 0.3 for an early metal's d and 0.7 for a metal's p."}, "notes": ["Our DFT code projects the states on free atoms' orbitals, made orthogonal by Löwdin's method, and our own script averages over energy, so counts and shares are approximate.", "A shell's centre is the mean energy of the middle 80% of its filled states, over all its element's atoms, and its marks are the means around their 10% and 90% points. Its count includes its share of the bonds, so a formally empty shell has one too.", "Energies are from the Fermi level, and states are counted down to −12 eV, or −17 for Y 4d, Sn 5s and Sn 5p. A shell may have gaps between its marks, so its centre is a mean and needn't be a level. Weight in a distant band can pull a mark far out, and the centre too.", "Densities of states are of both spins, and are converged to about 5%, except beside narrow peaks and in dips. Those at the Fermi level are averaged over about 0.1 eV, so beside a steep edge they take in its tail.", "The rest of the states lies in shells that aren't named, such as most elements' outer s, or in no orbital, as between the atoms. Most metals' empty p shells aren't projected on, so their neighbours' counts and shares take in part of that weight.", "The d shell of Y is wide enough to take in part of the neighbours' states, so its weight in the filled states and at the Fermi level can be too high.", "These states are calculated without spin–orbit coupling, which would split Sn 5p."], "structure": {"cell": {"a": 4.495, "b": 26.439, "c": 7.387}, "sites": [["Y", "4a", 0, 0.0236, 0], ["Y", "4a", 0, 0.3272, 0.0116], ["Pd", "4a", 0, 0.105, 0.7406], ["Pd", "4a", 0, 0.2777, 0.5378], ["Pd", "4a", 0, 0.4496, 0.7765], ["Sn", "4a", 0, 0.0965, 0.3706], ["Sn", "4a", 0, 0.2036, 0.8164], ["Sn", "4a", 0, 0.212, 0.2403], ["Sn", "4a", 0, 0.3814, 0.4908], ["Sn", "4a", 0, 0.4523, 0.1613]], "relaxed_in": "r²SCAN", "starting_structure": "a calculated one from the Alexandria database"}, "values": {"filled_shells": {"Y 4d": {"electrons_per_atom": 2.1, "centre_eV": -2.88, "lower_mark_eV": -7.5, "upper_mark_eV": -0.6}, "Pd 4d": {"electrons_per_atom": 9.3, "centre_eV": -4.03, "lower_mark_eV": -5.3, "upper_mark_eV": -2.6}, "Sn 5s": {"electrons_per_atom": 1.4, "centre_eV": -7.92, "lower_mark_eV": -10.2, "upper_mark_eV": -2.5}, "Sn 5p": {"electrons_per_atom": 2.7, "centre_eV": -3.53, "lower_mark_eV": -7.0, "upper_mark_eV": -1.1}}, "states_at_the_fermi_level_per_eV_per_atom": 0.42, "mean_states_per_eV_per_atom_in_ranges_from_the_fermi_level": {"−1.5 to 0 eV": 0.33, "−0.3 to 0 eV": 0.24, "0 to 0.3 eV": 0.51, "0 to 1.5 eV": 0.59}, "shares_at_the_fermi_level_percent": {"Sn 5p": 35, "Y 4d": 26, "Pd 4d": 16, "Sn 5s": 15, "the rest": 8}, "states_at_the_fermi_level_per_eV_per_atom_of_its_element": {"Y 4d": 0.53, "Pd 4d": 0.23, "Sn 5s": 0.13, "Sn 5p": 0.29}}, "ground_state": {"method": "r²SCAN", "program": "our DFT code", "energy_above_hull_meV_per_atom": 10, "magnetic_order": "none"}, "notes_on_the_results": {"notes": ["Within 1.5 eV of the Fermi level the density of states, per eV and atom and averaged over about 0.1 eV, is highest (0.68) at +1.25 eV. Within 1.5 eV of the Fermi level it is lowest (0.20) at −0.20 eV."]}, "run_times": {"this_property": ["Our DFT code, r²SCAN single point with density of states (20 atoms, 320 k-points, 2,025-point k-mesh for the density of states): 7.2 min on 16 vCPUs (AMD EPYC)."]}}